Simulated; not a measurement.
{"material": "Pd₂B on AlGaN₂(10-10)", "family": "contacts to nitride semiconductors", "design": {"semiconductor": "AlGaN2", "face": "(10-10)", "contact": "Pd2B"}, "name": "Pd₂B on AlGaN₂(10-10)", "semiconductor": "AlGaN2", "semiconductor_face": "(10-10)", "contact": "Pd2B", "contact_structure": "relaxed from COD 1511294", "contact_space_group": "Pnnm", "spin": "none, so any magnetic order is left out", "terminating_element": null, "segregated_element": null, "method": "Periodic cells of alternating semiconductor and contact, each with two interfaces and its own orientation of the contact, which takes the strain. The learned potential PET-MAD chose each cell's endings and arrangement. Our DFT code then relaxed all but the semiconductor's middle in r²SCAN (PAW, 480 eV). A barrier joins r²SCAN's Fermi level to the bulk's HSE06 band edges through the electrostatic potential in that middle, with spin–orbit coupling in the valence edge. It is the named face's, and the interface energy is the mean of that face's and the opposite one's. The interface energy is against the bulk semiconductor and the strained contact, whose strain energy is the learned potential's, at the chemical potentials given, which are in the middle of any range that is left free, and against the pure element for any added atoms. That with no reservoir has each cell at the potentials that favour it least, of those that the two crystals allow with the difference between the two mixed elements held as given. A relaxation has settled once its forces are under 0.12 eV/Å and the next step promises under 0.03 eV, or once they are under 0.35 eV/Å and two steps have gained under 0.03 eV.", "check_against_measurements": {"summary": "This method failed its comparison with measurements on such contacts. Against published electron barriers of 13 contacts on GaN and AlN, it was 1.16 eV off (root mean square), though studies of n-type and p-type layers differ by more than that among themselves. Within one study, the difference between two contacts was 1.00 eV off, which is worse than the 0.42 eV of predicting none. AlGaN₂, BN, most compounds and interface energies are unchecked. That comparison came before the search was made to favour stoichiometric faces, and a rerun of most of its cases was still worse than predicting none. The calculated gaps of GaN and AlN are 3.15 and 5.61 eV, against a measured 3.43 (Liu et al., MRS Proceedings) and 6.02 (Physical Review B 82, 075208, 2010). So these values are this method's, and aren't known to be a real contact's.", "properties": {}}, "notes": ["this face is nonpolar, but the ordered crystal's two sides differ, so the barrier is one side's, and is rough, as the potential's slope in the semiconductor's middle is followed in a straight line to the face", "every interface is clean and at 0 K; the search lets the outer 3 to 4 Å of each crystal mix, which for a reactive metal can take up most or all of the contact, as that may be only 11 Å thick", "the search is short and can miss the lowest arrangement, and the barriers have no image lowering or band bending", "the k-mesh is shifted to leave out the zone's centre, so states at a band's very edge aren't sampled; a negative barrier means that the Fermi level lies in the band, and its size is rough", "VASP supplied the band edges' small steps from the k-mesh to the true extrema, and the spin–orbit shift", "the two mixed elements' chemical potentials differ as the energies of formation of AlN and GaN do, or as nearly as the contact allows", "in choosing the cells, any more or less N than a stoichiometric face has was priced at whichever end of the semiconductor's range of chemical potentials favours it least", "AlGaN₂ is an ordered crystal, which stands for the alloy with equal parts"], "electron_barrier_eV": 1.52, "hole_barrier_eV": 2.67, "hse06_band_gap_eV": 4.18, "interface_energy_J_per_m2": 1.21, "interface_energy_with_no_reservoir_J_per_m2": 1.3, "values_are": "means over the cells", "cells_without_a_result": 0, "barrier_standard_error_eV": 0.16, "barrier_standard_error_is": "from the 0.27 eV by which such a contact's cells usually scatter", "chemical_potentials_against_the_elements_eV": {"Al": -2.6, "Ga": -0.65, "N": -0.65, "Pd": -0.21, "B": -0.43}, "cells": [{"contact_face": "(100)", "contact_strains_percent": [-0.0, -0.7], "area_angstrom2": 32.1, "formula": "Al18B11Ga20N38Pd20", "electron_barrier_eV": 1.45, "hole_barrier_eV": 2.74, "interface_energy_J_per_m2": 1.03, "rough_electron_barrier_at_the_opposite_face_eV": 1.84, "k_mesh": [6, 6, 1], "largest_force_eV_per_angstrom": 0.07, "relaxation_settled": true, "thickest_mixed_layer_angstrom": 0.0, "contact_atoms": 31, "contact_atoms_over_3.6_angstrom_from_the_semiconductors": 18, "structure_from_the_learned_potential": {"lattice_angstrom": [[3.145, 5.098, 0.0], [-3.145, 5.098, 0.0], [-1.568, -1.747, 38.592]], "species": ["B", "B", "Pd", "Pd", "Pd", "Pd", "B", "Ga", "Ga", "N", "N", "N", "N", "Al", "Al", "Ga", "Ga", "N", "N", "N", "N", "Al", "Al", "N", "N", "Ga", "Ga", "Al", "N", "Al", "N", "Ga", "N", "Ga", "N", "Al", "N", "Al", "N", "Ga", "N", "Ga", "N", "Al", "N", "Al", "N", "Ga", "N", "Ga", "N", "Al", "N", "Al", "N", "Ga", "N", "Ga", "N", "Al", "N", "Al", "N", "Ga", "N", "Ga", "N", "Al", "Al", "N", "N", "N", "N", "Ga", "Ga", "Al", "Al", "N", "N", "N", "N", "Ga", "Ga", "B", "B", "Pd", "Pd", "Pd", "Pd", "B", "B", "Pd", "Pd", "Pd", "Pd", "B", "B", "Pd", "Pd", "Pd", "Pd", "B", "B", "Pd", "Pd", "Pd", "Pd"], "cartesian_positions_angstrom": [[-0.003, 1.901, -16.342], [-0.002, 6.998, -16.344], [-1.575, 2.897, -15.252], [1.572, 2.89, -15.242], [-0.017, 5.32, -15.222], [0.003, 0.223, -15.221], [1.572, 5.708, -13.36], [-0.066, 7.736, -13.26], [0.063, 2.637, -13.26], [0.246, 5.766, -13.02], [-0.248, 0.668, -13.017], [-0.001, 8.315, -11.407], [-0.0, 3.218, -11.407], [0.004, 5.096, -11.286], [-0.004, 10.193, -11.285], [1.572, 7.629, -10.469], [-1.574, 7.646, -10.462], [-1.572, 5.682, -10.446], [1.572, 5.671, -10.384], [-1.573, 3.213, -8.659], [1.572, 3.202, -8.648], [-1.572, 5.106, -8.608], [1.573, 5.097, -8.585], [-0.004, 5.678, -7.71], [0.003, 0.58, -7.71], [-0.004, 2.544, -7.723], [0.003, 7.642, -7.723], [-0.001, 5.105, -5.89], [-0.001, 3.21, -5.914], [0.002, 0.008, -5.89], [0.0, 8.308, -5.914], [-1.573, 2.55, -4.994], [1.573, 5.681, -4.994], [1.573, 2.55, -4.994], [-1.573, 5.681, -4.994], [1.573, 5.109, -3.178], [1.573, 3.217, -3.178], [-1.573, 5.109, -3.178], [-1.573, 3.217, -3.178], [0.0, 2.55, -2.27], [0.0, 0.584, -2.27], [0.0, 7.647, -2.27], [0.0, 5.681, -2.27], [0.0, 0.012, -0.454], [0.0, 8.314, -0.454], [0.0, 5.109, -0.454], [0.0, 3.217, -0.454], [1.573, 2.55, 0.454], [-1.573, 5.681, 0.454], [-1.573, 2.55, 0.454], [1.573, 5.681, 0.454], [-1.573, 5.109, 2.27], [-1.573, 3.217, 2.27], [1.573, 5.109, 2.27], [1.573, 3.217, 2.27], [0.0, 7.647, 3.178], [0.0, 5.681, 3.178], [0.0, 2.55, 3.178], [0.0, 0.584, 3.178], [0.0, 5.109, 4.994], [0.0, 3.217, 4.994], [0.0, 0.012, 4.994], [0.0, 8.314, 4.994], [-1.572, 2.554, 5.897], [1.572, 5.686, 5.904], [1.573, 2.554, 5.897], [-1.573, 5.686, 5.904], [1.573, 5.107, 7.693], [-1.572, 5.107, 7.693], [-1.573, 3.214, 7.738], [1.573, 3.214, 7.738], [0.0, 0.586, 8.609], [0.0, 5.683, 8.609], [0.0, 7.649, 8.638], [0.0, 2.551, 8.638], [0.001, 10.198, 10.377], [0.001, 5.101, 10.377], [0.001, 8.323, 10.479], [0.001, 3.225, 10.479], [1.573, 5.727, 11.254], [-1.572, 5.727, 11.254], [1.574, 2.665, 11.485], [-1.571, 2.665, 11.485], [1.574, 5.374, 12.636], [-1.571, 5.374, 12.636], [1.577, 3.543, 13.864], [-1.568, 3.543, 13.864], [0.002, 0.903, 13.969], [0.002, 6.0, 13.969], [0.003, 7.818, 15.076], [0.003, 2.721, 15.076], [1.577, 7.075, 16.265], [-1.568, 7.075, 16.265], [0.005, 4.46, 16.342], [0.005, 9.558, 16.341], [-1.569, 5.292, 17.483], [1.578, 5.292, 17.482], [0.006, 0.977, 18.644], [0.006, 6.077, 18.64], [-1.569, 3.514, 18.688], [1.58, 3.514, 18.688], [0.004, 2.752, 19.865], [0.004, 7.842, 19.87], [1.583, 7.059, 21.027], [-1.575, 7.057, 21.026], [0.004, 4.54, 21.031], [0.003, 9.622, 21.047]]}, "structure_relaxed_in_r2scan": {"lattice_angstrom": [[3.145, 5.098, 0.0], [-3.145, 5.098, 0.0], [-1.569, -1.616, 38.569]], "species": ["B", "B", "Pd", "Pd", "Pd", "Pd", "B", "Ga", "Ga", "N", "N", "N", "N", "Al", "Al", "Ga", "Ga", "N", "N", "N", "N", "Al", "Al", "N", "N", "Ga", "Ga", "Al", "N", "Al", "N", "Ga", "N", "Ga", "N", "Al", "N", "Al", "N", "Ga", "N", "Ga", "N", "Al", "N", "Al", "N", "Ga", "N", "Ga", "N", "Al", "N", "Al", "N", "Ga", "N", "Ga", "N", "Al", "N", "Al", "N", "Ga", "N", "Ga", "N", "Al", "Al", "N", "N", "N", "N", "Ga", "Ga", "Al", "Al", "N", "N", "N", "N", "Ga", "Ga", "B", "B", "Pd", "Pd", "Pd", "Pd", "B", "B", "Pd", "Pd", "Pd", "Pd", "B", "B", "Pd", "Pd", "Pd", "Pd", "B", "B", "Pd", "Pd", "Pd", "Pd"], "cartesian_positions_angstrom": [[-0.008, 1.776, -16.315], [0.006, 6.873, -16.315], [-1.573, 2.798, -15.264], [1.572, 2.735, -15.25], [0.021, 5.167, -15.234], [-0.022, 0.069, -15.234], [1.572, 5.755, -13.381], [-0.056, 7.786, -13.272], [0.054, 2.689, -13.272], [0.25, 5.803, -13.016], [-0.251, 0.705, -13.016], [0.001, 8.346, -11.387], [-0.002, 3.249, -11.387], [0.009, 5.126, -11.294], [-0.009, 10.224, -11.294], [1.572, 7.655, -10.48], [-1.573, 7.674, -10.476], [-1.573, 5.712, -10.434], [1.572, 5.701, -10.37], [-1.573, 3.228, -8.646], [1.572, 3.217, -8.637], [-1.573, 5.123, -8.619], [1.572, 5.114, -8.593], [-0.004, 5.691, -7.702], [0.004, 0.593, -7.702], [-0.003, 2.556, -7.73], [0.003, 7.653, -7.73], [-0.002, 5.108, -5.898], [-0.0, 3.213, -5.903], [0.002, 0.011, -5.898], [0.0, 8.311, -5.903], [-1.573, 2.55, -4.994], [1.573, 5.681, -4.994], [1.573, 2.55, -4.994], [-1.573, 5.681, -4.994], [1.573, 5.109, -3.178], [1.573, 3.217, -3.178], [-1.573, 5.109, -3.178], [-1.573, 3.217, -3.178], [0.0, 2.55, -2.27], [0.0, 0.584, -2.27], [0.0, 7.647, -2.27], [0.0, 5.681, -2.27], [0.0, 0.012, -0.454], [0.0, 8.314, -0.454], [0.0, 5.109, -0.454], [0.0, 3.217, -0.454], [1.573, 2.55, 0.454], [-1.573, 5.681, 0.454], [-1.573, 2.55, 0.454], [1.573, 5.681, 0.454], [-1.573, 5.109, 2.27], [-1.573, 3.217, 2.27], [1.573, 5.109, 2.27], [1.573, 3.217, 2.27], [0.0, 7.647, 3.178], [0.0, 5.681, 3.178], [0.0, 2.55, 3.178], [0.0, 0.584, 3.178], [0.0, 5.109, 4.994], [0.0, 3.217, 4.994], [0.0, 0.012, 4.994], [0.0, 8.314, 4.994], [-1.573, 2.551, 5.909], [1.573, 5.685, 5.894], [1.573, 2.551, 5.909], [-1.573, 5.685, 5.894], [1.573, 5.102, 7.699], [-1.572, 5.102, 7.699], [-1.572, 3.208, 7.733], [1.573, 3.208, 7.733], [0.0, 0.584, 8.596], [0.0, 5.681, 8.596], [0.0, 7.644, 8.662], [0.0, 2.547, 8.662], [0.001, 10.187, 10.378], [0.001, 5.09, 10.378], [0.001, 8.312, 10.478], [0.001, 3.215, 10.478], [1.573, 5.719, 11.235], [-1.572, 5.719, 11.235], [1.573, 2.67, 11.534], [-1.572, 2.67, 11.534], [1.574, 5.347, 12.616], [-1.572, 5.347, 12.616], [1.574, 3.6, 13.859], [-1.57, 3.6, 13.859], [0.001, 0.938, 13.899], [0.001, 6.037, 13.899], [0.002, 7.855, 15.049], [0.002, 2.756, 15.05], [1.574, 7.098, 16.212], [-1.57, 7.098, 16.212], [0.002, 4.474, 16.339], [0.002, 9.572, 16.338], [-1.571, 5.324, 17.44], [1.576, 5.324, 17.44], [0.002, 1.073, 18.554], [0.002, 6.164, 18.556], [-1.573, 3.602, 18.717], [1.578, 3.602, 18.717], [0.002, 2.786, 19.868], [0.002, 7.871, 19.87], [1.579, 7.042, 20.966], [-1.574, 7.042, 20.966], [0.003, 4.582, 21.014], [0.003, 9.657, 21.033]]}}, {"contact_face": "(001)", "contact_strains_percent": [0.1, -0.7], "area_angstrom2": 48.1, "formula": "Al24B18Ga27N51Pd37", "electron_barrier_eV": 1.61, "hole_barrier_eV": 2.57, "interface_energy_J_per_m2": 1.4, "rough_electron_barrier_at_the_opposite_face_eV": 1.54, "k_mesh": [6, 4, 1], "largest_force_eV_per_angstrom": 0.055, "relaxation_settled": true, "thickest_mixed_layer_angstrom": 0.0, "contact_atoms": 55, "contact_atoms_over_3.6_angstrom_from_the_semiconductors": 35, "structure_from_the_learned_potential": {"lattice_angstrom": [[0.0, 5.098, 0.0], [-9.436, 0.0, 0.0], [-3.372, -0.086, 38.211]], "species": ["Pd", "Pd", "Pd", "Pd", "B", "B", "Pd", "Pd", "B", "B", "Pd", "Pd", "Pd", "Pd", "Pd", "Pd", "B", "Pd", "B", "Ga", "Ga", "N", "Ga", "N", "N", "N", "N", "Al", "N", "Al", "Al", "N", "N", "Ga", "Ga", "Ga", "N", "Al", "N", "Al", "N", "Al", "N", "Ga", "N", "Ga", "N", "Ga", "N", "Al", "N", "Al", "N", "Al", "N", "Ga", "N", "Ga", "N", "Ga", "N", "Al", "N", "Al", "N", "Al", "N", "Ga", "N", "Ga", "N", "Ga", "N", "Al", "N", "Al", "N", "Al", "N", "Ga", "N", "Ga", "N", "Ga", "N", "Al", "N", "Al", "N", "Al", "N", "Ga", "N", "Ga", "N", "Ga", "N", "Al", "Al", "Al", "N", "N", "N", "N", "N", "Ga", "Ga", "Ga", "N", "Al", "Al", "N", "Al", "N", "N", "N", "Ga", "N", "N", "Ga", "Ga", "B", "B", "Pd", "Pd", "Pd", "Pd", "Pd", "Pd", "Pd", "Pd", "B", "B", "B", "B", "Pd", "Pd", "Pd", "Pd", "B", "B", "Pd", "Pd", "Pd", "Pd", "B", "B", "Pd", "Pd", "Pd", "Pd", "B", "B", "Pd", "Pd", "Pd", "Pd"], "cartesian_positions_angstrom": [[-2.192, 3.371, -15.538], [-4.506, 1.817, -15.507], [-9.253, 1.81, -15.46], [-6.857, 3.333, -15.385], [-3.311, 5.158, -15.445], [-7.996, 5.14, -15.381], [-9.325, 4.416, -14.014], [-4.613, 4.415, -13.994], [-1.105, 2.658, -13.925], [-5.483, 2.51, -13.827], [-2.254, 0.882, -13.862], [-6.946, 0.912, -13.674], [-2.451, 3.484, -12.546], [-9.306, 1.912, -12.535], [-6.848, 3.482, -12.418], [-4.593, 1.576, -12.226], [-7.367, 0.202, -11.599], [-0.122, 4.515, -11.27], [-3.04, 0.371, -10.748], [-4.927, 3.389, -10.672], [-1.492, 2.553, -10.495], [-4.343, 0.151, -10.42], [-7.923, 2.641, -10.441], [-7.714, 0.706, -10.364], [-1.761, 0.64, -10.306], [-4.755, 3.206, -8.695], [-1.588, 3.198, -8.662], [-7.84, 5.113, -8.604], [-7.867, 3.228, -8.631], [-1.571, 5.084, -8.547], [-4.682, 5.103, -8.544], [-9.42, 0.586, -7.722], [-6.273, 0.585, -7.718], [-3.173, 2.535, -7.758], [-6.282, 2.539, -7.736], [-0.012, 2.547, -7.714], [-3.136, 0.582, -7.662], [-6.287, 0.006, -5.886], [-6.292, 3.21, -5.922], [-3.145, 0.002, -5.866], [-3.151, 3.206, -5.933], [-9.433, 0.011, -5.886], [-9.439, 3.215, -5.914], [-7.864, 2.55, -4.994], [-7.864, 0.584, -4.994], [-4.718, 2.55, -4.994], [-4.718, 0.584, -4.994], [-1.573, 2.55, -4.994], [-1.573, 0.584, -4.994], [-4.718, 0.012, -3.178], [-4.718, 3.217, -3.178], [-1.573, 0.012, -3.178], [-1.573, 3.217, -3.178], [-7.864, 0.012, -3.178], [-7.864, 3.217, -3.178], [-6.291, 2.55, -2.27], [-6.291, 0.584, -2.27], [-3.145, 2.55, -2.27], [-3.145, 0.584, -2.27], [-9.436, 2.55, -2.27], [-9.436, 0.584, -2.27], [-3.145, 0.012, -0.454], [-3.145, 3.217, -0.454], [-9.436, 0.012, -0.454], [-9.436, 3.217, -0.454], [-6.291, 0.012, -0.454], [-6.291, 3.217, -0.454], [-4.718, 2.55, 0.454], [-4.718, 0.584, 0.454], [-1.573, 2.55, 0.454], [-1.573, 0.584, 0.454], [-7.864, 2.55, 0.454], [-7.864, 0.584, 0.454], [-1.573, 0.012, 2.27], [-1.573, 3.217, 2.27], [-7.864, 0.012, 2.27], [-7.864, 3.217, 2.27], [-4.718, 0.012, 2.27], [-4.718, 3.217, 2.27], [-3.145, 2.55, 3.178], [-3.145, 0.584, 3.178], [-9.436, 2.55, 3.178], [-9.436, 0.584, 3.178], [-6.291, 2.55, 3.178], [-6.291, 0.584, 3.178], [-9.436, 0.012, 4.994], [-9.436, 3.217, 4.994], [-6.291, 0.012, 4.994], [-6.291, 3.217, 4.994], [-3.145, 0.012, 4.994], [-3.145, 3.217, 4.994], [-1.574, 2.551, 5.889], [-1.576, 0.588, 5.908], [-7.863, 2.553, 5.893], [-7.864, 0.588, 5.909], [-4.717, 2.551, 5.889], [-4.715, 0.587, 5.909], [-1.573, 5.106, 7.709], [-4.716, 5.104, 7.709], [-7.863, 5.113, 7.714], [-1.581, 3.215, 7.718], [-4.711, 3.213, 7.719], [-7.862, 3.217, 7.727], [-6.276, 0.584, 8.624], [-0.015, 0.588, 8.625], [-0.008, 2.547, 8.6], [-6.281, 2.542, 8.603], [-3.146, 2.545, 8.612], [-3.145, 0.581, 8.654], [-3.144, 5.077, 10.426], [-6.343, 5.115, 10.435], [-0.021, 3.242, 10.423], [-9.378, 5.123, 10.436], [-6.266, 3.232, 10.436], [-3.146, 3.207, 10.446], [-7.858, 0.658, 11.248], [-7.868, 2.565, 11.25], [-4.722, 0.553, 11.374], [-1.577, 0.585, 11.389], [-4.713, 2.611, 11.417], [-1.566, 2.633, 11.417], [-1.452, 0.158, 12.742], [-4.804, 0.22, 12.771], [-3.27, 1.753, 13.475], [-7.944, 1.611, 13.47], [-5.636, 3.496, 13.517], [-1.005, 3.422, 13.615], [-0.901, 0.849, 14.739], [-5.588, 0.895, 14.761], [-3.272, 4.373, 14.832], [-7.924, 4.277, 14.863], [-8.999, 2.506, 14.913], [-4.397, 2.62, 14.948], [-6.712, 5.048, 16.356], [-2.018, 5.056, 16.36], [-3.166, 1.774, 16.477], [-0.803, 3.302, 16.483], [-7.887, 1.704, 16.48], [-5.562, 3.285, 16.531], [-4.325, 2.496, 18.053], [-9.058, 2.502, 18.04], [-3.144, 4.291, 18.013], [-7.875, 4.286, 18.017], [-0.828, 0.733, 17.98], [-5.535, 0.722, 17.992], [-1.964, 5.054, 19.598], [-6.699, 5.056, 19.575], [-3.154, 1.72, 19.607], [-7.9, 1.731, 19.612], [-0.795, 3.278, 19.604], [-5.503, 3.274, 19.604], [-4.315, 2.501, 21.168], [-9.098, 2.532, 21.197], [-3.113, 4.27, 21.19], [-7.869, 4.284, 21.149], [-0.807, 0.722, 21.216], [-5.516, 0.719, 21.146]]}, "structure_relaxed_in_r2scan": {"lattice_angstrom": [[0.0, 5.098, 0.0], [-9.436, 0.0, 0.0], [-3.379, -0.077, 38.166]], "species": ["Pd", "Pd", "Pd", "Pd", "B", "B", "Pd", "Pd", "B", "B", "Pd", "Pd", "Pd", "Pd", "Pd", "Pd", "B", "Pd", "B", "Ga", "Ga", "N", "Ga", "N", "N", "N", "N", "Al", "N", "Al", "Al", "N", "N", "Ga", "Ga", "Ga", "N", "Al", "N", "Al", "N", "Al", "N", "Ga", "N", "Ga", "N", "Ga", "N", "Al", "N", "Al", "N", "Al", "N", "Ga", "N", "Ga", "N", "Ga", "N", "Al", "N", "Al", "N", "Al", "N", "Ga", "N", "Ga", "N", "Ga", "N", "Al", "N", "Al", "N", "Al", "N", "Ga", "N", "Ga", "N", "Ga", "N", "Al", "N", "Al", "N", "Al", "N", "Ga", "N", "Ga", "N", "Ga", "N", "Al", "Al", "Al", "N", "N", "N", "N", "N", "Ga", "Ga", "Ga", "N", "Al", "Al", "N", "Al", "N", "N", "N", "Ga", "N", "N", "Ga", "Ga", "B", "B", "Pd", "Pd", "Pd", "Pd", "Pd", "Pd", "Pd", "Pd", "B", "B", "B", "B", "Pd", "Pd", "Pd", "Pd", "B", "B", "Pd", "Pd", "Pd", "Pd", "B", "B", "Pd", "Pd", "Pd", "Pd", "B", "B", "Pd", "Pd", "Pd", "Pd"], "cartesian_positions_angstrom": [[-2.15, 3.43, -15.516], [-4.478, 1.845, -15.486], [-9.259, 1.795, -15.42], [-6.858, 3.34, -15.379], [-3.311, 5.186, -15.451], [-7.982, 5.154, -15.379], [-9.26, 4.37, -13.982], [-4.586, 4.407, -13.999], [-1.094, 2.649, -13.905], [-5.502, 2.515, -13.842], [-2.212, 0.882, -13.869], [-6.959, 0.926, -13.674], [-2.451, 3.496, -12.558], [-9.268, 1.927, -12.49], [-6.803, 3.507, -12.423], [-4.578, 1.547, -12.271], [-7.443, 0.206, -11.603], [-0.165, 4.544, -11.274], [-3.055, 0.436, -10.735], [-4.883, 3.389, -10.73], [-1.49, 2.57, -10.526], [-4.349, 0.167, -10.418], [-7.873, 2.678, -10.454], [-7.709, 0.727, -10.349], [-1.782, 0.675, -10.268], [-4.749, 3.209, -8.692], [-1.586, 3.203, -8.649], [-7.848, 5.121, -8.612], [-7.871, 3.236, -8.612], [-1.578, 5.085, -8.543], [-4.687, 5.103, -8.557], [-9.424, 0.593, -7.709], [-6.275, 0.59, -7.71], [-3.175, 2.539, -7.767], [-6.28, 2.546, -7.749], [-0.013, 2.552, -7.724], [-3.144, 0.586, -7.652], [-6.288, 0.007, -5.898], [-6.29, 3.208, -5.913], [-3.148, 0.002, -5.874], [-3.15, 3.205, -5.92], [-9.433, 0.011, -5.895], [-9.439, 3.214, -5.904], [-7.864, 2.55, -4.994], [-7.864, 0.584, -4.994], [-4.718, 2.55, -4.994], [-4.718, 0.584, -4.994], [-1.573, 2.55, -4.994], [-1.573, 0.584, -4.994], [-4.718, 0.012, -3.178], [-4.718, 3.217, -3.178], [-1.573, 0.012, -3.178], [-1.573, 3.217, -3.178], [-7.864, 0.012, -3.178], [-7.864, 3.217, -3.178], [-6.291, 2.55, -2.27], [-6.291, 0.584, -2.27], [-3.145, 2.55, -2.27], [-3.145, 0.584, -2.27], [-9.436, 2.55, -2.27], [-9.436, 0.584, -2.27], [-3.145, 0.012, -0.454], [-3.145, 3.217, -0.454], [-9.436, 0.012, -0.454], [-9.436, 3.217, -0.454], [-6.291, 0.012, -0.454], [-6.291, 3.217, -0.454], [-4.718, 2.55, 0.454], [-4.718, 0.584, 0.454], [-1.573, 2.55, 0.454], [-1.573, 0.584, 0.454], [-7.864, 2.55, 0.454], [-7.864, 0.584, 0.454], [-1.573, 0.012, 2.27], [-1.573, 3.217, 2.27], [-7.864, 0.012, 2.27], [-7.864, 3.217, 2.27], [-4.718, 0.012, 2.27], [-4.718, 3.217, 2.27], [-3.145, 2.55, 3.178], [-3.145, 0.584, 3.178], [-9.436, 2.55, 3.178], [-9.436, 0.584, 3.178], [-6.291, 2.55, 3.178], [-6.291, 0.584, 3.178], [-9.436, 0.012, 4.994], [-9.436, 3.217, 4.994], [-6.291, 0.012, 4.994], [-6.291, 3.217, 4.994], [-3.145, 0.012, 4.994], [-3.145, 3.217, 4.994], [-1.575, 2.547, 5.899], [-1.577, 0.585, 5.9], [-7.863, 2.55, 5.905], [-7.864, 0.587, 5.902], [-4.717, 2.547, 5.899], [-4.714, 0.585, 5.9], [-1.578, 5.099, 7.716], [-4.716, 5.097, 7.715], [-7.866, 5.109, 7.725], [-1.586, 3.206, 7.711], [-4.713, 3.204, 7.712], [-7.864, 3.211, 7.721], [-6.272, 0.58, 8.611], [-0.023, 0.584, 8.612], [-0.012, 2.541, 8.618], [-6.284, 2.536, 8.619], [-3.148, 2.537, 8.63], [-3.149, 0.573, 8.65], [-3.151, 5.065, 10.441], [-6.342, 5.109, 10.442], [-0.03, 3.235, 10.414], [-9.39, 5.115, 10.445], [-6.266, 3.226, 10.428], [-3.154, 3.193, 10.441], [-7.862, 0.66, 11.2], [-7.875, 2.565, 11.28], [-4.731, 0.541, 11.38], [-1.582, 0.571, 11.386], [-4.721, 2.605, 11.441], [-1.571, 2.63, 11.453], [-1.48, 0.141, 12.755], [-4.778, 0.263, 12.805], [-3.264, 1.81, 13.442], [-7.96, 1.593, 13.463], [-5.65, 3.536, 13.532], [-0.982, 3.434, 13.632], [-0.908, 0.872, 14.708], [-5.562, 0.946, 14.763], [-3.26, 4.408, 14.76], [-7.892, 4.295, 14.901], [-8.973, 2.523, 14.912], [-4.376, 2.664, 14.946], [-6.707, 5.113, 16.372], [-2.008, 5.093, 16.34], [-3.154, 1.793, 16.436], [-0.784, 3.358, 16.463], [-7.887, 1.749, 16.48], [-5.529, 3.364, 16.511], [-4.312, 2.542, 18.03], [-9.061, 2.556, 18.036], [-3.123, 4.31, 17.978], [-7.844, 4.302, 18.005], [-0.836, 0.803, 17.957], [-5.526, 0.801, 17.977], [-1.966, 5.099, 19.57], [-6.679, 5.098, 19.555], [-3.145, 1.753, 19.583], [-7.915, 1.741, 19.588], [-0.785, 3.348, 19.586], [-5.468, 3.352, 19.583], [-4.294, 2.545, 21.143], [-9.086, 2.56, 21.158], [-3.111, 4.314, 21.17], [-7.846, 4.297, 21.12], [-0.795, 0.763, 21.189], [-5.524, 0.794, 21.125]]}}, {"contact_face": "(100)", "contact_strains_percent": [5.2, -5.7], "area_angstrom2": 32.1, "formula": "Al18B11Ga20N38Pd20", "electron_barrier_eV": 1.49, "hole_barrier_eV": 2.69, "interface_energy_J_per_m2": 1.21, "rough_electron_barrier_at_the_opposite_face_eV": 1.73, "k_mesh": [6, 6, 1], "largest_force_eV_per_angstrom": 0.069, "relaxation_settled": true, "thickest_mixed_layer_angstrom": 0.0, "contact_atoms": 31, "contact_atoms_over_3.6_angstrom_from_the_semiconductors": 19, "structure_from_the_learned_potential": {"lattice_angstrom": [[3.145, 5.098, 0.0], [-3.145, 5.098, 0.0], [1.545, -1.979, 38.63]], "species": ["B", "B", "Pd", "Pd", "Pd", "Pd", "B", "Ga", "Ga", "N", "N", "N", "N", "Al", "Al", "Ga", "Ga", "N", "N", "N", "N", "Al", "Al", "N", "N", "Ga", "Ga", "Al", "N", "Al", "N", "Ga", "N", "Ga", "N", "Al", "N", "Al", "N", "Ga", "N", "Ga", "N", "Al", "N", "Al", "N", "Ga", "N", "Ga", "N", "Al", "N", "Al", "N", "Ga", "N", "Ga", "N", "Al", "N", "Al", "N", "Ga", "N", "Ga", "N", "Al", "Al", "N", "N", "N", "N", "Ga", "Ga", "Al", "Al", "N", "N", "N", "N", "Ga", "Ga", "B", "B", "Pd", "Pd", "Pd", "Pd", "B", "B", "Pd", "Pd", "Pd", "Pd", "B", "B", "Pd", "Pd", "Pd", "Pd", "B", "B", "Pd", "Pd", "Pd", "Pd"], "cartesian_positions_angstrom": [[0.053, 8.945, -16.391], [-1.493, 6.362, -16.355], [-0.069, 5.406, -15.251], [0.075, 0.416, -15.245], [1.578, 3.016, -15.209], [-1.583, 2.882, -15.208], [1.575, 5.734, -13.324], [-0.048, 7.732, -13.27], [0.045, 2.682, -13.261], [0.245, 5.75, -13.022], [-0.243, 0.675, -13.012], [0.0, 8.312, -11.415], [-0.003, 3.222, -11.403], [-0.001, 10.192, -11.284], [0.003, 5.099, -11.28], [1.572, 7.628, -10.469], [-1.573, 7.646, -10.466], [-1.573, 5.683, -10.443], [1.574, 5.67, -10.383], [-1.574, 3.213, -8.66], [1.573, 3.201, -8.651], [-1.572, 5.106, -8.606], [1.573, 5.097, -8.584], [-0.004, 5.678, -7.71], [0.003, 0.581, -7.71], [-0.004, 2.545, -7.724], [0.003, 7.642, -7.723], [-0.001, 5.105, -5.89], [-0.001, 3.21, -5.915], [0.002, 0.008, -5.89], [0.0, 8.308, -5.914], [-1.573, 2.55, -4.994], [1.573, 5.681, -4.994], [1.573, 2.55, -4.994], [-1.573, 5.681, -4.994], [1.573, 5.109, -3.178], [1.573, 3.217, -3.178], [-1.573, 5.109, -3.178], [-1.573, 3.217, -3.178], [0.0, 2.55, -2.27], [0.0, 0.584, -2.27], [0.0, 7.647, -2.27], [0.0, 5.681, -2.27], [0.0, 0.012, -0.454], [0.0, 8.314, -0.454], [0.0, 5.109, -0.454], [0.0, 3.217, -0.454], [1.573, 2.55, 0.454], [-1.573, 5.681, 0.454], [-1.573, 2.55, 0.454], [1.573, 5.681, 0.454], [-1.573, 5.109, 2.27], [-1.573, 3.217, 2.27], [1.573, 5.109, 2.27], [1.573, 3.217, 2.27], [0.0, 7.647, 3.178], [0.0, 5.681, 3.178], [0.0, 2.55, 3.178], [0.0, 0.584, 3.178], [0.0, 5.109, 4.994], [0.0, 3.217, 4.994], [0.0, 0.012, 4.994], [0.0, 8.314, 4.994], [-1.573, 2.554, 5.899], [1.573, 5.687, 5.904], [1.573, 2.554, 5.898], [-1.574, 5.686, 5.903], [-1.574, 5.105, 7.69], [1.575, 5.108, 7.692], [1.572, 3.216, 7.738], [-1.573, 3.213, 7.741], [-0.003, 5.687, 8.598], [0.003, 0.583, 8.615], [0.002, 2.548, 8.64], [-0.003, 7.654, 8.646], [0.0, 5.093, 10.351], [0.003, 10.198, 10.386], [0.005, 3.219, 10.478], [-0.008, 8.324, 10.489], [1.565, 5.737, 11.23], [-1.563, 5.714, 11.28], [-1.575, 2.682, 11.5], [1.571, 2.68, 11.526], [1.456, 5.417, 12.598], [-1.429, 5.289, 12.623], [-1.54, 3.582, 13.833], [1.633, 3.637, 13.898], [0.037, 0.968, 14.009], [0.013, 6.008, 14.038], [0.071, 9.458, 15.153], [-1.59, 7.008, 15.204], [1.567, 5.243, 16.367], [-0.086, 2.767, 16.285], [-0.052, 7.818, 16.362], [-1.637, 5.291, 16.378], [0.006, 4.42, 17.529], [1.59, 6.958, 17.528], [1.658, 3.545, 18.693], [0.085, 1.003, 18.686], [-1.501, 3.546, 18.723], [0.08, 6.099, 18.724], [0.004, 9.529, 19.9], [-1.556, 6.964, 19.904], [1.501, 5.296, 21.038], [-0.043, 2.722, 21.022], [-0.057, 7.84, 21.094], [-1.595, 5.274, 21.086]]}, "structure_relaxed_in_r2scan": {"lattice_angstrom": [[3.145, 5.098, 0.0], [-3.145, 5.098, 0.0], [1.534, -1.878, 38.634]], "species": ["B", "B", "Pd", "Pd", "Pd", "Pd", "B", "Ga", "Ga", "N", "N", "N", "N", "Al", "Al", "Ga", "Ga", "N", "N", "N", "N", "Al", "Al", "N", "N", "Ga", "Ga", "Al", "N", "Al", "N", "Ga", "N", "Ga", "N", "Al", "N", "Al", "N", "Ga", "N", "Ga", "N", "Al", "N", "Al", "N", "Ga", "N", "Ga", "N", "Al", "N", "Al", "N", "Ga", "N", "Ga", "N", "Al", "N", "Al", "N", "Ga", "N", "Ga", "N", "Al", "Al", "N", "N", "N", "N", "Ga", "Ga", "Al", "Al", "N", "N", "N", "N", "Ga", "Ga", "B", "B", "Pd", "Pd", "Pd", "Pd", "B", "B", "Pd", "Pd", "Pd", "Pd", "B", "B", "Pd", "Pd", "Pd", "Pd", "B", "B", "Pd", "Pd", "Pd", "Pd"], "cartesian_positions_angstrom": [[0.042, 8.866, -16.407], [-1.497, 6.265, -16.38], [-0.097, 5.357, -15.241], [0.072, 0.338, -15.245], [1.57, 2.936, -15.246], [-1.577, 2.827, -15.244], [1.572, 5.805, -13.328], [-0.059, 7.766, -13.302], [0.042, 2.742, -13.289], [0.252, 5.787, -12.992], [-0.251, 0.721, -13.001], [0.002, 8.34, -11.409], [-0.004, 3.249, -11.39], [-0.006, 10.218, -11.291], [0.01, 5.121, -11.273], [1.571, 7.651, -10.485], [-1.572, 7.671, -10.485], [-1.574, 5.71, -10.428], [1.577, 5.697, -10.363], [-1.574, 3.226, -8.65], [1.574, 3.213, -8.642], [-1.574, 5.12, -8.614], [1.575, 5.11, -8.588], [-0.004, 5.688, -7.701], [0.004, 0.592, -7.699], [-0.003, 2.554, -7.733], [0.003, 7.651, -7.731], [-0.002, 5.108, -5.897], [-0.0, 3.212, -5.905], [0.002, 0.01, -5.896], [0.0, 8.31, -5.905], [-1.573, 2.55, -4.994], [1.573, 5.681, -4.994], [1.573, 2.55, -4.994], [-1.573, 5.681, -4.994], [1.573, 5.109, -3.178], [1.573, 3.217, -3.178], [-1.573, 5.109, -3.178], [-1.573, 3.217, -3.178], [0.0, 2.55, -2.27], [0.0, 0.584, -2.27], [0.0, 7.647, -2.27], [0.0, 5.681, -2.27], [0.0, 0.012, -0.454], [0.0, 8.314, -0.454], [0.0, 5.109, -0.454], [0.0, 3.217, -0.454], [1.573, 2.55, 0.454], [-1.573, 5.681, 0.454], [-1.573, 2.55, 0.454], [1.573, 5.681, 0.454], [-1.573, 5.109, 2.27], [-1.573, 3.217, 2.27], [1.573, 5.109, 2.27], [1.573, 3.217, 2.27], [0.0, 7.647, 3.178], [0.0, 5.681, 3.178], [0.0, 2.55, 3.178], [0.0, 0.584, 3.178], [0.0, 5.109, 4.994], [0.0, 3.217, 4.994], [0.0, 0.012, 4.994], [0.0, 8.314, 4.994], [-1.573, 2.552, 5.911], [1.574, 5.685, 5.894], [1.574, 2.552, 5.911], [-1.573, 5.686, 5.892], [-1.57, 5.102, 7.695], [1.578, 5.105, 7.7], [1.578, 3.211, 7.732], [-1.57, 3.207, 7.735], [0.0, 5.686, 8.588], [0.008, 0.582, 8.6], [0.006, 2.546, 8.662], [0.002, 7.65, 8.67], [0.003, 5.087, 10.359], [0.012, 10.189, 10.384], [0.012, 3.214, 10.473], [0.003, 8.317, 10.49], [1.573, 5.731, 11.2], [-1.559, 5.71, 11.258], [-1.562, 2.688, 11.544], [1.576, 2.684, 11.571], [1.511, 5.45, 12.582], [-1.454, 5.325, 12.625], [-1.522, 3.639, 13.834], [1.607, 3.683, 13.88], [-0.008, 1.016, 13.975], [0.012, 6.101, 13.95], [0.049, 9.498, 15.151], [-1.613, 7.06, 15.173], [1.567, 5.252, 16.361], [-0.077, 2.772, 16.303], [-0.04, 7.83, 16.305], [-1.638, 5.329, 16.329], [-0.022, 4.445, 17.504], [1.576, 6.975, 17.494], [1.605, 3.573, 18.691], [0.04, 1.028, 18.693], [-1.571, 3.591, 18.656], [0.03, 6.135, 18.666], [-0.031, 9.547, 19.891], [-1.571, 6.975, 19.879], [1.477, 5.318, 21.019], [-0.058, 2.726, 21.008], [-0.067, 7.849, 21.06], [-1.602, 5.277, 21.047]]}}], "notes_on_the_results": {"notes": ["the search could add or remove atoms at the chemical potentials given, as if from a reservoir, and the interface energy includes what that gained; had the two crystals been their only source, with pure elements left over or the alloy's proportions shifted, the same cells would give 1.30 J/m², or less if those elements reacted in turn"]}, "run_times": ["structure search with the learned potential PET-MAD, 3 runs (107 to 157 atoms): 552 to 911 s each on 16 vCPUs (AMD EPYC).", "r²SCAN relaxation in our DFT code, 3 runs (107 to 157 atoms): 412 to 468 s each on 16 vCPUs (AMD EPYC, Intel Xeon).", "r²SCAN single point in our DFT code (107 atoms): 492 s on 16 vCPUs (Intel Xeon).", "r²SCAN single point in our DFT code, 2 runs (107 to 157 atoms): 129 to 263 s each on 16 vCPUs (AMD EPYC)."]}